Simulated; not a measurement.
{"formula": "C4H10NO5P", "space_group": "P-1", "property": "electric field gradients and quadrupole couplings", "method": {"name": "r²SCAN+rVV10", "program": "dft", "known_error": "In our tests on 74 crystals, 83 quadrupole couplings of various elements lay typically 10% from the measured ones, and within 25% four times in five, though small ones can be far off."}, "notes": ["The gradients are for atoms at rest. Vzz is the tensor's principal value of largest size. A coupling is the size of eQVzz/h, for the isotope's tabulated quadrupole moment Q (Stone, IAEA, INDC(NDS)-0833, 2021). A site's number counts its element's sites in the structure's order.", "Our tests had no ²H, and no ¹⁴N in a molecule. Where water or a CH₃, NH₃ or NH₄ group turns, a measured coupling is an average, and can be far smaller.", "The remaining notes are on the crystal's structure and ground state.", "In a crystal of molecules, the gap in r²SCAN+rVV10 was typically 35 to 45% narrower than by G₀W₀ in our tests."], "caution": "Some of these results are doubtful; see the notes after them.", "structure": {"cell": {"a": 6.305, "b": 6.514, "c": 8.952, "alpha": 93.45, "beta": 95.77, "gamma": 96.46}, "sites": [["C", "2i", 0.0238, 0.2795, 0.3285], ["C", "2i", 0.0513, 0.7387, 0.1663], ["C", "2i", 0.2639, 0.9119, 0.5773], ["C", "2i", 0.4116, 0.2206, 0.069], ["H", "2i", 0.0595, 0.3371, 0.7626], ["H", "2i", 0.0308, 0.6632, 0.0533], ["H", "2i", 0.0267, 0.9008, 0.161], ["H", "2i", 0.2592, 0.0427, 0.6579], ["H", "2i", 0.2811, 0.3994, 0.4807], ["H", "2i", 0.2981, 0.9661, 0.469], ["H", "2i", 0.3347, 0.1066, 0.1369], ["H", "2i", 0.3644, 0.1761, 0.9501], ["H", "2i", 0.3832, 0.8142, 0.6184], ["H", "2i", 0.4144, 0.765, 0.9063], ["P", "2i", 0.3701, 0.5318, 0.2588], ["O", "2i", 0.057, 0.7899, 0.5486], ["O", "2i", 0.0649, 0.7543, 0.7989], ["O", "2i", 0.2717, 0.7386, 0.2324], ["O", "2i", 0.3366, 0.4194, 0.0975], ["O", "2i", 0.408, 0.426, 0.6678], ["N", "2i", 0.2234, 0.3884, 0.3681]], "relaxed_in": "r²SCAN+rVV10", "starting_structure": "a measured one from the Crystallography Open Database"}, "values": {"sites": {"C1": {"Vzz_1e21_V_per_m2": 2.3, "asymmetry": 0.95}, "C2": {"Vzz_1e21_V_per_m2": 5.8, "asymmetry": 0.05}, "C3": {"Vzz_1e21_V_per_m2": 5.14, "asymmetry": 0.04}, "C4": {"Vzz_1e21_V_per_m2": 5.47, "asymmetry": 0.1}, "H1": {"Vzz_1e21_V_per_m2": 2.66, "asymmetry": 0.11, "isotope": "2H", "quadrupole_coupling_size_MHz": 0.184, "highest_NQR_line_MHz": 0.143}, "H2": {"Vzz_1e21_V_per_m2": 2.7, "asymmetry": 0.11, "isotope": "2H", "quadrupole_coupling_size_MHz": 0.187, "highest_NQR_line_MHz": 0.145}, "H3": {"Vzz_1e21_V_per_m2": 2.7, "asymmetry": 0.11, "isotope": "2H", "quadrupole_coupling_size_MHz": 0.187, "highest_NQR_line_MHz": 0.146}, "H4": {"Vzz_1e21_V_per_m2": 2.75, "asymmetry": 0.1, "isotope": "2H", "quadrupole_coupling_size_MHz": 0.19, "highest_NQR_line_MHz": 0.147}, "H5": {"Vzz_1e21_V_per_m2": 2.73, "asymmetry": 0.21, "isotope": "2H", "quadrupole_coupling_size_MHz": 0.189, "highest_NQR_line_MHz": 0.151}, "H6": {"Vzz_1e21_V_per_m2": 2.82, "asymmetry": 0.1, "isotope": "2H", "quadrupole_coupling_size_MHz": 0.195, "highest_NQR_line_MHz": 0.151}, "H7": {"Vzz_1e21_V_per_m2": 2.73, "asymmetry": 0.1, "isotope": "2H", "quadrupole_coupling_size_MHz": 0.189, "highest_NQR_line_MHz": 0.146}, "H8": {"Vzz_1e21_V_per_m2": 2.77, "asymmetry": 0.1, "isotope": "2H", "quadrupole_coupling_size_MHz": 0.192, "highest_NQR_line_MHz": 0.149}, "H9": {"Vzz_1e21_V_per_m2": 2.75, "asymmetry": 0.09, "isotope": "2H", "quadrupole_coupling_size_MHz": 0.19, "highest_NQR_line_MHz": 0.146}, "H10": {"Vzz_1e21_V_per_m2": 2.6, "asymmetry": 0.1, "isotope": "2H", "quadrupole_coupling_size_MHz": 0.18, "highest_NQR_line_MHz": 0.139}, "P": {"Vzz_1e21_V_per_m2": -4.68, "asymmetry": 0.09}, "O1": {"Vzz_1e21_V_per_m2": 16.2, "asymmetry": 0.53, "isotope": "17O", "quadrupole_coupling_size_MHz": 10.0, "highest_NQR_line_MHz": 2.86}, "O2": {"Vzz_1e21_V_per_m2": -13.6, "asymmetry": 0.35, "isotope": "17O", "quadrupole_coupling_size_MHz": 8.41, "highest_NQR_line_MHz": 2.46}, "O3": {"Vzz_1e21_V_per_m2": 15.6, "asymmetry": 0.68, "isotope": "17O", "quadrupole_coupling_size_MHz": 9.65, "highest_NQR_line_MHz": 2.69}, "O4": {"Vzz_1e21_V_per_m2": 15.8, "asymmetry": 0.63, "isotope": "17O", "quadrupole_coupling_size_MHz": 9.8, "highest_NQR_line_MHz": 2.76}, "O5": {"Vzz_1e21_V_per_m2": 7.59, "asymmetry": 0.13, "isotope": "17O", "quadrupole_coupling_size_MHz": 4.7, "highest_NQR_line_MHz": 1.4}, "N": {"Vzz_1e21_V_per_m2": -7.42, "asymmetry": 0.44, "Vzz_axis": "at 86° to the line to its nearest atom, an H", "isotope": "14N", "quadrupole_coupling_size_MHz": 3.67, "highest_NQR_line_MHz": 3.16}}}, "ground_state": {"method": "r²SCAN+rVV10", "program": "dft", "energy_above_hull_meV_per_atom": 218, "magnetic_order": "none"}, "notes_on_the_results": {"notes": ["By Löwdin's projections, N's p orbital along the axis of Vzz holds 1.68 electrons, and the two across it 1.32 each on average. These counts move charge from anions to cations, so they compare only between sites with like neighbours, and to about 0.03 electron. In our tests such counts followed large changes of a gradient, but not always those of about 10%.", "Where the asymmetry is near 1, Vzz's sign and axis say little.", "The remaining notes are on the crystal's structure and ground state.", "Its volume ends 10% smaller and its cell's b ends 7% shorter than in the measured structure from which it began. The calculation leaves out thermal and zero-point expansion."]}, "run_times": {"this_property": ["r²SCAN+rVV10 single point with electric field gradients (42 atoms, 120 k-points): 34 s on 16 vCPUs (Intel Xeon).", "r²SCAN+rVV10 single point (42 atoms, 120 k-points): 43 s on 16 vCPUs (Intel Xeon).", "Together these used 21 vCPU-minutes."]}}